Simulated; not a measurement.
{"formula": "Mg8Pd2Au", "space_group": "C2/m", "property": "Mössbauer parameters", "of": {"nucleus": "197Au"}, "method": {"name": "r²SCAN", "program": "dft", "known_error": "Those of linear gold(I) were 11 to 38% too small, and those of square-planar gold(III) up to 1.9 mm/s off, most of all where the measured one is near zero."}, "notes": ["Spin–orbit coupling is left out, which can move the gradients at and beside Au. In our tests it moved some heavy elements' by next to nothing, and Bi's in Bi₂Se₃ by over half.", "The line was fitted to shifts from −1.47 to +2.45 mm/s, so one outside that range may be further off."], "values": {"sites": {"Au": {"isomer_shift_mm_per_s": null, "quadrupole_splitting_mm_per_s": -0.89, "Vzz_1e21_V_per_m2": -7.87, "asymmetry": 0.65, "Vzz_axis": "along c"}}}, "structure": {"cell": {"a": 15.266, "b": 4.533, "c": 6.488, "beta": 111.31}, "sites": [["Mg", "4i", 0.1062, 0, 0.4478], ["Mg", "4i", 0.1687, 0, 0.9371], ["Mg", "4i", 0.3118, 0, 0.7304], ["Mg", "4i", 0.4754, 0, 0.2352], ["Pd", "4i", 0.316, 0, 0.3218], ["Au", "2a", 0, 0, 0]], "relaxed_in": "r²SCAN", "starting_structure": "a calculated one from the Alexandria database"}, "ground_state": {"method": "r²SCAN", "program": "dft", "energy_above_hull_meV_per_atom": 28, "magnetic_order": "none"}, "notes_on_the_results": {"notes": ["The parameters are for atoms at rest. Velocities are for the γ ray of 77.3 keV. The splitting has the sign of eQVzz, for the ground level's tabulated quadrupole moment Q of +547 mb (Stone, IAEA, INDC(NDS)-0833, 2021).", "At Au the isomer shift comes out as +5.57 mm/s.", "At Au, a coarser mesh of k-points changes the quadrupole splitting by 0.06 mm/s.", "By Löwdin's projections in the DFT code, Au's d orbitals hold 9.83 electrons, and dxy + dx²−y² − (dxz + dyz)/2 − dz² is +0.01, with z along the axis of Vzz. These counts move charge from anions to cations, so they compare only between sites with like neighbours, and to about 0.03 electron. A positive imbalance makes Vzz more positive, but uneven p orbitals, which aren't counted, often outweigh it.", "The isomer shift is against a source in Pt, from the density at the nucleus by a straight line that is fitted to the measured shifts of 12 sites. It misses those by nearly a fifth of their range, so the shift isn't given as a value."]}, "run_times": {"this_property": ["r²SCAN single point with electric field gradients (11 atoms, 960 k-points): 89 s on 4 vCPUs (Intel Xeon).", "r²SCAN single point with electric field gradients on a coarser k-mesh as a check (11 atoms, 432 k-points): 67 s on 4 vCPUs (Intel Xeon).", "r²SCAN single point (11 atoms, 480 k-points): 13 s on 16 vCPUs (AMD EPYC).", "Together these used 14 vCPU-minutes."]}}